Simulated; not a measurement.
{"formula": "Sr3ZnGe2O8", "space_group": "P-3m1", "property": "dielectric response", "method": {"name": "r²SCAN perturbation theory, at 0 K", "program": "dft", "known_error": "In our tests against measurements, in r²SCAN, electronic permittivities of main-group and closed-shell compounds were typically 4% too high (65 crystals)."}, "notes": ["The indices and the reflectance, at normal incidence, hold well below the gap and above the vibrations, and the polarisability is by Clausius and Mossotti's relation. A single permittivity is a mean over directions, and the single index and the reflectance follow from the mean electronic permittivity. The principal indices are listed lowest first, and the birefringence is their spread.", "Tensors have x along a and y in the plane of a and b, and a Born tensor is that of the atom at its site's listed position, with a row for each direction of the field. An element's sites are numbered in the structure's order.", "The listed frequencies are harmonic, at Γ and transverse, with each degenerate set given once, and a negative one is imaginary. Stability away from Γ wasn't calculated.", "The remaining notes are on the crystal's structure and ground state.", "The gap in r²SCAN is typically 20 to 30% too narrow, by our tests."], "caution": "Some of these results are doubtful; see the notes after them.", "values": {"static_permittivity": null, "electronic_permittivity": 3.45, "ionic_permittivity": null, "refractive_index": 1.86, "principal_refractive_indices": [1.837, 1.837, 1.901], "birefringence": 0.064, "reflectance_below_the_gap": 0.09, "electronic_polarisability_Å3_per_formula_unit": 20.5, "static_permittivity_tensor": null, "electronic_permittivity_tensor": [[3.37, 0, 0], [0, 3.37, 0], [0, 0, 3.61]], "born_charges_e": [{"site": "Sr1", "mean": 2.58, "tensor": [[2.49, 0, 0], [0, 2.49, 0], [0, 0, 2.75]]}, {"site": "Sr2", "mean": 2.53, "tensor": [[2.38, 0, 0], [0, 2.38, 0], [0, 0, 2.82]]}, {"site": "Zn", "mean": 2.59, "tensor": [[2.58, 0, 0], [0, 2.58, 0], [0, 0, 2.6]]}, {"site": "Ge", "mean": 3.07, "tensor": [[2.99, 0, 0], [0, 2.99, 0], [0, 0, 3.23]]}, {"site": "O1", "mean": -2.01, "tensor": [[-1.53, 0, 0], [0, -1.53, 0], [0, 0, -2.96]]}, {"site": "O2", "mean": -2.06, "tensor": [[-2.33, 0.35, -0.38], [0.35, -1.93, 0.22], [-0.26, 0.15, -1.92]]}], "infrared_active_frequencies_cm-1": [-80, 99, 110, 127, 176, 183, 258, 287, 324, 348, 722, 793, 868], "permittivity_that_each_adds": null, "other_optical_frequencies_cm-1": [-75, 46, 82, 104, 136, 148, 251, 295, 355, 426, 690, 829, 849], "highest_polar_longitudinal_frequency_cm-1": 926}, "structure": {"cell": {"a": 5.578, "c": 7.065}, "sites": [["Sr", "1a", 0, 0, 0], ["Sr", "2d", "1/3", "2/3", 0.3554], ["Zn", "1b", 0, 0, 0.5], ["Ge", "2d", "1/3", "2/3", 0.7893], ["O", "2d", "1/3", "2/3", 0.0308], ["O", "6i", 0.1674, 0.8326, 0.6858]], "relaxed_in": "r²SCAN", "starting_structure": "a calculated one from the Alexandria database"}, "ground_state": {"method": "r²SCAN", "program": "dft", "energy_above_hull_meV_per_atom": 59, "magnetic_order": "none"}, "notes_on_the_results": {"notes": ["The static permittivity is too unsure to count as a result. A vibration at Γ is imaginary, at 80i cm⁻¹, so in r²SCAN the crystal would distort, unless zero-point motion or heat holds it. The ions' response holds only at a minimum. Moving the atoms along the vibration at 80i cm⁻¹ would lower the space group to Cm or C2, or further, depending on how its components are combined. From the electrons and the real vibrations alone, the static permittivity would be 18.7 in the plane of a and b and 13.7 along c, with a mean of 17.0. That leaves out a polar vibration that came out imaginary or at zero, so a real crystal's value may be far higher for a field along that vibration's dipole.", "The lowest optical vibration's kinetic energy is 60% O and 38% Sr, and the highest one's 89% O and 10% Ge.", "By site, the lowest vibration's kinetic energy is 54% O1 and 38% Sr1.", "The structure's symmetry forbids piezoelectricity."]}, "run_times": {"this_property": ["r²SCAN DFPT Γ-point phonons, permittivity and Born charges with their ground state (14 atoms, 4×4×4 k-mesh, further k-points of its own for the field's response): 37 s on 16 vCPUs (Intel Xeon)."]}}